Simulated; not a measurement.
{"formula": "Ni2FeS4", "space_group": "Fd-3m", "property": "optical response and colour of a metal", "method": {"name": "r²SCAN", "program": "dft", "known_error": "In our tests on 21 metals, its reflectance near 633 nm missed the measured one by 4 percentage points in the median, but by 19 to 28 in copper, TiN and AuAl₂, and in an earlier test by 38 in VN."}, "notes": ["The spectrum is that of independent particles, without local fields or spin–orbit coupling. The free electrons' damping isn't calculated, but taken as 0.1 eV. The transitions between bands are smeared by 0.1 eV, and their lifetimes, which would smooth peaks and dips, are left out.", "A reflectance is a flat surface's at normal incidence, and the colour is that of its mirror reflection in daylight. They and ε are means over polarisations. The film is free-standing and has that mean ε, and the sunlight is AM1.5G. The sphere is far smaller than the wavelength, and a value for a range is a mean over photon energy. The dip is the lowest clear local minimum from 390 to 750 nm, and its place is only rough.", "These are the figures of the magnetic order that is given, and can change much with that order. The plasma energy and colour can be far off if the moments are false.", "The lowest plasmon is taken as the first energy at which ε₁ rises through zero with an ε₂ under 2, or under 5 if that zero is sharp. The strongest peak of energy loss can lie far higher. Over 8 eV ε₁ often grazes zero, so the plasmon can be many eV wide, and another zero could have counted. Its energy hasn't been tested against measurement.", "The remaining notes are on the crystal's structure and ground state.", "Without a U, r²SCAN can turn an insulating sulfide or selenide with moments into a metal, as r²SCAN did GaV₄S₈ in our tests, though most such metals had no gap in HSE06 either.", "r²SCAN can give a metal moments that are too large, or that the real one lacks, and can choose the wrong order."], "structure": {"origin_choice": 2, "cell": {"a": 9.639}, "sites": [["Ni", "16c", 0, 0, 0], ["Fe", "8b", 0.375, 0.375, 0.375], ["S", "32e", 0.2408, 0.2408, 0.2408]], "relaxed_in": "r²SCAN", "starting_structure": "a calculated one from the Alexandria database"}, "values": {"unscreened_plasma_energy_of_free_electrons_eV": 2.23, "lowest_plasmon_eV": 21.28, "interband_onset_eV": null, "reflectance_percent": {"450 nm": 46, "550 nm": 52, "633 nm": 47, "650 nm": 47}, "permittivity_at_633_nm": {"ε1": 7.3, "ε2": 18}, "dip_in_reflectance": {"wavelength_nm": 400, "reflectance_percent": 36}, "interband_ε2": {"0.5 eV": 25, "0.75 eV": 12, "1 eV": 14, "1.25 eV": 7.8, "1.5 eV": 16, "2 eV": 18, "3 eV": 8.1, "5 eV": 2.9}, "colour_CIELAB": {"L*": 76, "a*": -4, "b*": 6, "C*": 7}, "sunlight_absorbed_by_an_opaque_piece_percent": 54, "daylight_through_a_10_nm_film_percent": 25, "absorption_of_a_small_sphere_in_water_um2_per_um3": {"400 to 700 nm": 18, "700 to 1350 nm": 4.3}, "mean_interband_ε2_from_800_to_2500_nm": 13}, "ground_state": {"method": "r²SCAN", "program": "dft", "energy_above_hull_meV_per_atom": 0, "magnetic_order": "ferrimagnetic"}, "notes_on_the_results": {"notes": ["The mean ε₁ first rises through zero at 0.66 eV, but with an ε₂ of 18 that is too damped to count as a plasmon. The lowest zero that is sharp, or has little loss, is the plasmon at 21.28 eV.", "Up to 8 eV, the mean ε₂ of the transitions between bands has a local peak of 22 at 1.7 eV. It is already over 1 at 0.3 eV, the lowest energy that is looked at, so no onset is given. A clear window, in which it stays under 1 just above the plasmon, is looked for only where the plasmon lies under 5 eV.", "Between 0.5 and 5 eV, a small sphere of it in water absorbs with its most prominent peak at 4.76 eV, where its cross-section for each volume is 106 μm² per μm³ and ε is −1.4 + 3.6i. The sphere's plasmon needs ε₁ near −3.5 and a small ε₂."]}, "run_times": {"this_property": ["r²SCAN single point with independent-particle optics (14 atoms, 432 k-points, 176 bands, k·p interpolation between the k-points, spin-polarised): 2.2 min on 4 vCPUs (AMD EPYC)."]}}